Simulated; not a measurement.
{"formula": "Pd2Si", "space_group": "R-3m", "property": "orbital make-up of the electronic states", "method": {"name": "r²SCAN, with Löwdin's projections of the states", "program": "our DFT code", "known_error": "In our tests on 61 crystals, our DFT code and VASP agreed within 0.05 eV on a centre and 1 point on a share nine times in ten, but another choice of orbitals often changes a share by 10 to 60% of itself, and typically moves a centre by 0.1 eV, or by 0.3 for an early metal's d and 0.7 for a metal's p."}, "notes": ["Our DFT code projects the states on free atoms' orbitals, made orthogonal by Löwdin's method, and our own script averages over energy, so counts and shares are approximate.", "A shell's centre is the mean energy of the middle 80% of its filled states, over all its element's atoms, and its marks are the means around their 10% and 90% points. Its count includes its share of the bonds, so a formally empty shell has one too.", "Energies are from the Fermi level, and states are counted down to −12 eV, or −17 for Si 3p. A shell may have gaps between its marks, so its centre is a mean and needn't be a level. Weight in a distant band can pull a mark far out, and the centre too.", "Densities of states are of both spins, and are converged to about 5%, except beside narrow peaks and in dips. Those at the Fermi level are averaged over about 0.1 eV, so beside a steep edge they take in its tail.", "The rest of the states lies in shells that aren't named, such as most elements' outer s, or in no orbital, as between the atoms. Most metals' empty p shells aren't projected on, so their neighbours' counts and shares take in part of that weight."], "values": {"filled_shells": {"Pd 4d": {"electrons_per_atom": 9.3, "centre_eV": -3.87, "lower_mark_eV": -6.0, "upper_mark_eV": -2.1}, "Si 3p": {"electrons_per_atom": 2.7, "centre_eV": -4.6, "lower_mark_eV": -6.7, "upper_mark_eV": -1.1}}, "states_at_the_fermi_level_per_eV_per_atom": 0.22, "mean_states_per_eV_per_atom_in_ranges_from_the_fermi_level": {"−1.5 to 0 eV": 0.3, "−0.3 to 0 eV": 0.24, "0 to 0.3 eV": 0.22, "0 to 1.5 eV": 0.36}, "shares_at_the_fermi_level_percent": {"Pd 4d": 41, "Si 3p": 38, "the rest": 21}, "states_at_the_fermi_level_per_eV_per_atom_of_its_element": {"Pd 4d": 0.13, "Si 3p": 0.25}}, "structure": {"cell": {"a": 4.024, "c": 19.014}, "sites": [["Pd", "6c", 0, 0, 0.1256], ["Pd", "6c", 0, 0, 0.291], ["Si", "6c", 0, 0, 0.4209]], "relaxed_in": "r²SCAN", "starting_structure": "a calculated one from the Alexandria database"}, "ground_state": {"method": "r²SCAN", "program": "our DFT code", "energy_above_hull_meV_per_atom": 85, "magnetic_order": "none"}, "notes_on_the_results": {"notes": ["Within 1.5 eV of the Fermi level the density of states, per eV and atom and averaged over about 0.1 eV, is highest (0.65) at the lower end of that range. Within 1.5 eV of the Fermi level it is lowest (0.22) at the Fermi level.", "The remaining notes are on the crystal's structure and ground state.", "The crystal lies 85 meV per atom above another structure of this formula, a measured one (COD 9017376) in space group P-62m."]}, "run_times": {"this_property": ["Our DFT code, r²SCAN single point with density of states (6 atoms, 10×10×10 k-mesh, 19×19×19 k-mesh for the density of states): 16 s on 16 vCPUs (AMD EPYC)."]}}